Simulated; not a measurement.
{"formula": "Cs2ZnRu(CN)6", "space_group": "Fm-3m", "property": "infrared spectrum", "method": {"name": "r²SCAN, from the harmonic vibrations at Γ and the Born charges", "program": "dft", "known_error": "In our tests of r²SCAN on 200 measured infrared and Raman lines of 41 crystals, half of the frequencies were within 1.6% and nine in ten within 7%, soft ones worst, but no intensity was compared with a measurement."}, "notes": ["Only a few kinds of bond are examined in naming a mode's motion, so it may also stretch others.", "The lines are at their harmonic, transverse frequencies, and a negative one is imaginary. Stability away from Γ wasn't calculated. Intensities are areas, averaged over directions and for a mole of the formula as it's written. A relative one has the largest as 100, and is null where symmetry forbids the line. Only the main shares of the kinetic energy are given.", "The remaining notes are on the crystal's structure and ground state.", "The gap in r²SCAN is typically 20 to 30% too narrow, by our tests."], "caution": "Some of these results are doubtful; see the notes after them.", "structure": {"cell": {"a": 10.602}, "sites": [["Cs", "8c", 0.25, 0.25, 0.25], ["Zn", "4a", 0, 0, 0], ["Ru", "4b", 0.5, 0.5, 0.5], ["C", "24e", 0.3102, 0, 0], ["N", "24e", 0.2002, 0, 0]], "relaxed_in": "r²SCAN", "starting_structure": "a calculated one from the Materials Cloud three-dimensional crystals database, as copied in the data set Massive Atomic Diversity"}, "values": {"infrared_active_lines": 6, "strongest_line_cm-1": 2134, "its_intensity_km_per_mol": 4381, "total_intensity_km_per_mol": 5739, "highest_polar_longitudinal_frequency_cm-1": 2154, "lines": [{"frequency_cm-1": -33, "symmetry": "T1g", "relative_intensity": null, "raman_active": false, "kinetic_energy": "N 76%, C 24%", "motion": "shifts CN groups"}, {"frequency_cm-1": 32, "symmetry": "T2g", "relative_intensity": null, "raman_active": true, "kinetic_energy": "Cs 100%"}, {"frequency_cm-1": 33, "symmetry": "T1u", "relative_intensity": 3, "raman_active": false, "kinetic_energy": "Cs 55%"}, {"frequency_cm-1": 151, "symmetry": "T2u", "relative_intensity": null, "raman_active": false, "kinetic_energy": "N 87%", "motion": "shifts CN groups"}, {"frequency_cm-1": 155, "symmetry": "T1u", "relative_intensity": 13, "raman_active": false, "kinetic_energy": "Zn 75%, Ru 20%"}, {"frequency_cm-1": 214, "symmetry": "T1u", "relative_intensity": 6, "raman_active": false, "kinetic_energy": "N 75%, Ru 20%"}, {"frequency_cm-1": 227, "symmetry": "T2g", "relative_intensity": null, "raman_active": true, "kinetic_energy": "N 85%", "motion": "shifts CN groups"}, {"frequency_cm-1": 332, "symmetry": "T1g", "relative_intensity": null, "raman_active": false, "kinetic_energy": "C 76%, N 24%", "motion": "turns CN groups"}, {"frequency_cm-1": 427, "symmetry": "T1u", "relative_intensity": 2, "raman_active": false, "kinetic_energy": "C 47%, N 41%", "motion": "shifts CN groups"}, {"frequency_cm-1": 464, "symmetry": "Eg", "relative_intensity": null, "raman_active": true, "kinetic_energy": "N 56%, C 44%", "motion": "shifts CN groups"}, {"frequency_cm-1": 480, "symmetry": "T2g", "relative_intensity": null, "raman_active": true, "kinetic_energy": "C 85%", "motion": "turns CN groups"}, {"frequency_cm-1": 496, "symmetry": "T2u", "relative_intensity": null, "raman_active": false, "kinetic_energy": "C 87%", "motion": "turns CN groups"}, {"frequency_cm-1": 532, "symmetry": "A1g", "relative_intensity": null, "raman_active": true, "kinetic_energy": "N 56%, C 44%", "motion": "shifts CN groups"}, {"frequency_cm-1": 567, "symmetry": "T1u", "relative_intensity": 7, "raman_active": false, "kinetic_energy": "C 70%, Ru 20%", "motion": "turns CN groups"}, {"frequency_cm-1": 2134, "symmetry": "T1u", "relative_intensity": 100, "raman_active": false, "kinetic_energy": "C 54%, N 46%", "motion": "stretches C–N"}, {"frequency_cm-1": 2146, "symmetry": "Eg", "relative_intensity": null, "raman_active": true, "kinetic_energy": "C 56%, N 44%", "motion": "stretches C–N"}, {"frequency_cm-1": 2211, "symmetry": "A1g", "relative_intensity": null, "raman_active": true, "kinetic_energy": "C 56%, N 44%", "motion": "stretches C–N"}]}, "ground_state": {"method": "r²SCAN", "program": "dft", "energy_above_hull_meV_per_atom": 0, "magnetic_order": "none"}, "notes_on_the_results": {"notes": ["By symmetry, the optical modes are 2A1g + 2Eg + 3T2g, seen in Raman spectra alone; 6T1u, seen in infrared spectra alone; and 2T1g + 2T2u, seen in neither.", "The Born charges, as means over directions and each element's atoms, are 1.29 for Cs, 3.10 for Zn, −2.37 for Ru, 0.82 for C and −1.37 for N. A line's dipole needn't follow from the mean Born charges, since their principal values run from 0.25 to 1.96 for C and from −2.50 to −0.80 for N. A flat surface's strongest phonon polariton, at which the permittivity is −1, lies at 2149 cm⁻¹.", "The polar mode at 33 cm⁻¹ is so soft that a small error in the forces would move it far.", "The lowest vibration at Γ, at 33i cm⁻¹, is too near zero to tell whether the crystal would distort."]}, "run_times": {"this_property": ["r²SCAN DFPT Γ-point phonons, permittivity and Born charges with their ground state (16 atoms, 3×3×3 k-mesh, further k-points of its own for the field's response): 14 s on 16 vCPUs (AMD EPYC)."]}}